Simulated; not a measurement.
{"formula": "BeZnSn2As4", "space_group": "I-4", "property": "lattice thermal conductivity", "of": {"temperature_K": 300}, "method": {"name": "the phonons' Boltzmann equation with three-phonon, four-phonon and isotope scattering, and wave-like tunnelling between branches, on forces from r²SCAN", "program": "The DFT code, phono3py 4.13 and FourPhonon 1.3, with our own scripts for the force constants", "known_error": "In our test of r²SCAN near 300 K on 44 crystals that are bonded in three dimensions, it lay typically 13% above single crystals' measured values and 50% above polycrystals', and one in ten was off by a factor of 2."}, "notes": ["Be and Zn are ordered here on sites with like surroundings, over which a real sample may mix them at random. The conductivity is the ordered model's. Scattering by disorder is left out, so the disordered alloy's may be several times lower, above all where it mixes unlike masses.", "The conductivity is a mean over directions, for the perfect lattice as it is at 0 K, whether or not that survives to this temperature.", "The force constants were fitted to the forces in 178 randomly displaced supercells, with Born charges found by perturbation theory with r²SCAN.", "The strongest bonds set the cubic forces' share, which says little of a loosely held atom.", "The carriers' medians are weighted by the heat that each mode carries, and that of the free path needn't be the product of the other two. These medians follow whichever modes still carry the heat, so more scattering can raise them.", "Branches are counted from the lowest at each wavevector.", "The phonons' mesh has 1,210 wavevectors, and a listed mode's share of the heat is that of all its equivalent wavevectors together. The modes nearest Γ also stand for the longer waves that the mesh misses, so their shares, and those of the lowest frequencies, depend on the mesh.", "The grains' walls are taken to scatter every phonon. The values by axis within one grain have the bulk crystal's tunnelling.", "An element's sites are numbered in the order in which the structure lists them.", "Wavevectors q are in the reciprocal axes of the conventional cell.", "The values leave out spin–orbit coupling.", "The remaining notes are on the crystal's structure and ground state.", "With spin–orbit coupling a gap in r²SCAN is usually too narrow, so it needn't be nearer the real one than the gap without."], "values": {"conductivity_W_per_m_K": 18, "conductivity_by_axis_W_per_m_K": {"a": 19, "b": 19, "c": 17}, "isotopically_pure_conductivity_W_per_m_K": 19, "conductivity_in_100_nm_grains_W_per_m_K": 6.9, "conductivity_by_axis_within_one_100_nm_grain_W_per_m_K": {"a": 7.4, "b": 7.4, "c": 6.0}, "frequency_below_which_heat_is_carried_in_100_nm_grains_cm-1": {"50%": 62, "90%": 130}, "percent_of_heat_by_the_lowest_three_branches_in_100_nm_grains": 59, "lattice_thermal_diffusivity_mm2_per_s": 12, "isochoric_heat_capacity_MJ_per_m3_K": 1.59, "heat_carriers": {"median_free_path_nm": 220, "median_speed_km_per_s": 2.2, "median_lifetime_ps": 79, "percent_of_heat_capacity_that_carries_half_the_heat": 1.0}, "frequency_below_which_heat_is_carried_cm-1": {"50%": 46, "90%": 91}, "percent_of_heat_by_frequency_cm-1": {"0 to 20": 12, "20 to 40": 27, "40 to 60": 32, "60 to 80": 15, "80 to 100": 7, "100 to 120": 2, "over 120": 5}, "percent_of_heat_by_branch": {"1": 32, "2": 23, "3": 26, "4": 3, "5": 3, "6": 2, "7 to 24": 10}, "modes_that_carry_the_most_heat": [{"branch": 3, "at": "q = (1/11, 0, 0)", "equivalent_wavevectors": 4, "frequency_cm-1": 23, "speed_km_per_s": 4.3, "lifetime_ps": 420, "percent_of_heat": 5.4}, {"branch": 1, "at": "q = (1/11, 0, 1/5)", "equivalent_wavevectors": 8, "frequency_cm-1": 18, "speed_km_per_s": 2.2, "lifetime_ps": 590, "percent_of_heat": 3.6}, {"branch": 1, "at": "q = (1/11, 0, 0)", "equivalent_wavevectors": 4, "frequency_cm-1": 16, "speed_km_per_s": 3.0, "lifetime_ps": 420, "percent_of_heat": 2.6}, {"branch": 3, "at": "q = (0, 0, 1/5)", "equivalent_wavevectors": 2, "frequency_cm-1": 25, "speed_km_per_s": 4.3, "lifetime_ps": 320, "percent_of_heat": 2.4}, {"branch": 3, "at": "q = (1/11, 0, 1/5)", "equivalent_wavevectors": 8, "frequency_cm-1": 37, "speed_km_per_s": 4.5, "lifetime_ps": 86, "percent_of_heat": 2.2}, {"branch": 2, "at": "q = (1/11, 0, 0)", "equivalent_wavevectors": 4, "frequency_cm-1": 16, "speed_km_per_s": 2.9, "lifetime_ps": 360, "percent_of_heat": 2.1}, {"branch": 1, "at": "q = (1/11, 1/11, 0)", "equivalent_wavevectors": 4, "frequency_cm-1": 16, "speed_km_per_s": 2.1, "lifetime_ps": 730, "percent_of_heat": 2.0}, {"branch": 3, "at": "q = (1/11, 1/11, 0)", "equivalent_wavevectors": 4, "frequency_cm-1": 36, "speed_km_per_s": 4.5, "lifetime_ps": 150, "percent_of_heat": 1.9}], "heat_capacity_weighted_anharmonic_linewidth_percent_of_frequency": 0.44, "cubic_forces_at_classical_thermal_displacements_percent_of_harmonic": 17, "four_phonon_percent_of_heat_carrying_phonons_scattering": 10, "tunnelling_percent_of_conductivity": 0}, "structure": {"cell": {"a": 5.73, "c": 11.554}, "sites": [["Be", "2a", 0, 0, 0], ["Zn", "2c", 0, 0.5, 0.25], ["Sn", "2b", 0, 0, 0.5], ["Sn", "2d", 0, 0.5, 0.75], ["As", "8g", 0.2119, 0.2362, 0.1197]], "relaxed_in": "r²SCAN", "starting_structure": "a calculated one from the Open Quantum Materials Database"}, "ground_state": {"method": "r²SCAN", "program": "dft", "energy_above_hull_meV_per_atom": 5, "magnetic_order": "none"}, "notes_on_the_results": {"notes": ["The conductivity would be 12% higher without four-phonon scattering, and 1% lower in the relaxation-time approximation.", "Our own correction for the longest sound waves, which phono3py's mesh samples poorly, gives 12% of the conductivity.", "By the fitted force constants, the lowest optical mode at Γ is 75 cm⁻¹, moving the atoms mostly perpendicular to c, with 48% of its kinetic energy on Sn (31% on Sn1 and 17% on Sn2), 39% on As and 12% on Zn; and the lowest mode of the waves that double the cell, at q = (1/2, 1/2, 0), is 53 cm⁻¹, moving the atoms mostly perpendicular to c, with 41% of its kinetic energy on As, 39% on Sn (38% on Sn2) and 19% on Zn.", "A separate calculation of its harmonic spectrum, by frozen waves, found no imaginary mode at its own wavevectors.", "The remaining notes are on the crystal's structure and ground state.", "At its size, the gap in r²SCAN is typically 20 to 40% too narrow, by our tests, and can be under half the real one."]}, "run_times": {"this_property": ["Drawing of randomly displaced supercells: 1 s on 4 vCPUs (Intel Xeon).", "r²SCAN single point, 100 runs: from 8 s (32 atoms, 12 k-points) to 20 s (40 atoms, 16 k-points) on 16 vCPUs (AMD EPYC), summing to 20 min.", "r²SCAN single point, 82 runs: from 17 s (24 atoms, 9 k-points) to 53 s (24 atoms, 18 k-points) on 4 vCPUs, summing to 36 min.", "r²SCAN DFPT permittivity and Born charges with their ground state (8 atoms, 200 k-points, further k-points of its own for the field's response): 72 s on 16 vCPUs (AMD EPYC).", "phono3py and FourPhonon, phonon Boltzmann transport with three-phonon scattering and randomly sampled four-phonon processes, after a fit of force constants to given forces (8 atoms, 1,210 three-phonon q-points): 2.7 min on 16 vCPUs (AMD EPYC).", "Together these used 8.9 vCPU-hours."]}}